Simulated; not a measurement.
{"formula": "FeGa3", "space_group": "P4_2/mnm", "property": "point defect", "of": {"defect": "Ge on Ga's site", "site": ["Ga", "8j", 0.3447, 0.3447, 0.2637]}, "method": {"name": "HSE06 supercell at one k-point, with the atoms held where r²SCAN left them after a search in PBEsol, and corrected for its size", "program": "VASP 6.6.1, with our DFT code for the band gap and the permittivities, and pydefect 0.10.1 for the correction", "known_error": "Twenty donors' levels were 0.13 eV from measured ones on average, but the eight deeper than 0.1 eV were 0.3 off and the worst 1.2."}, "notes": ["Charges from +1 to −1 were calculated, in a supercell of 64 atoms whose images lie 10.9 Å apart. There, at one mean-value k-point, away from Γ, VASP relaxed nine defect structures with PBEsol, and then, with r²SCAN, the best at each charge that the defect held. A relaxation stops, often at its first step in the second functional, once it is predicted to gain under 4 meV more in the first or 8 meV in the second, and that gain is counted. One that runs out of steps may have up to 50 meV left. The size correction (after Kumagai and Oba) uses a static permittivity of 37 to 44 by axis. Of two sites it is on the one that is lowest at a charge of +1, by 0.08 eV in PBEsol. Its other charges were started only there, and on another site its levels may differ.", "This method has missed carriers that trap themselves on low-spin Co in its oxides, so it may miss one on Fe here, and a level near a band edge may in truth be deeper.", "HSE06 may make the gap of a non-magnetic compound of Fe far too wide, as it does pyrite's by over 1 eV, so levels may lie nearer one edge or both than is given.", "The remaining notes are on the crystal's structure and ground state.", "In an intermetallic compound, boride, carbide or silicide of a transition metal, the gap in r²SCAN can be too wide as well as too narrow."], "caution": "Some of these results are doubtful; see the notes after them.", "values": {"host_band_gap_eV": 0.97, "stable_charges": null, "transition_levels": null}, "structure": {"cell": {"a": 6.185, "c": 6.495}, "sites": [["Fe", "4f", 0.157, 0.157, 0], ["Ga", "4c", 0, 0.5, 0], ["Ga", "8j", 0.3447, 0.3447, 0.2637]], "relaxed_in": "r²SCAN", "starting_structure": "a measured one from the Crystallography Open Database"}, "ground_state": {"method": "r²SCAN", "program": "our DFT code", "energy_above_hull_meV_per_atom": 0, "magnetic_order": "none"}, "notes_on_the_results": {"notes": ["VASP then ran HSE06 on three of the defect's structures and on the perfect cell, with the atoms held. Those are the states that were stable in r²SCAN or might become so, and the hybrid hasn't tested any other charge. The valence-band top is the perfect cell's highest level, moved by r²SCAN's step from its k-point to the true top, and the gap of 1.0 eV is HSE06's by our DFT code.", "In a hybrid, at least one of this crystal's defects came out stable throughout the gap with its spin spread over many atoms. So the host's own atoms probably take moments in any cell that has spin, which then lies far too low beside those that were run without it. No charge or level here is settled.", "The defect seems to be neutral at every Fermi level, with no level found in the gap. No positive state was found to be stable in the gap. No negative state was found to be stable in the gap.", "Counting from the valence-band top, the study from r²SCAN's energies, in the same gap, has (+1/0) at 0.85 eV.", "At a charge of 0, with one unpaired electron, it has 3 Fe at 2.34 to 2.43 Å and 3 Ga at 2.68 to 2.81 Å, where Ga had 3 Fe at 2.37 to 2.47 Å and 3 Ga at 2.72 to 2.80 Å.", "In our runs such a defect very seldom keeps an odd electron at every Fermi level, so another stable charge and its level may well have been missed. Only the nearest neighbours are listed, so longer bonds may be left out."]}, "run_times": {"this_property": ["Our DFT code, r²SCAN single point (16 atoms, 36 k-points): 9 s on 4 vCPUs (AMD EPYC).", "Our DFT code, HSE06 single point with band energies (16 atoms, 54 k-points, bands at 3 k-points): 88 s on 16 vCPUs (AMD EPYC).", "Our DFT code, r²SCAN single point with band energies (16 atoms, 5×5×5 k-mesh, bands at 4 k-points): 9 s on 4 vCPUs (AMD EPYC).", "Our DFT code, r²SCAN DFPT Γ-point phonons, permittivity and Born charges with their ground state (16 atoms, 5×5×5 k-mesh, 5×5×5 k-mesh for the density and further k-points of its own for the field's response): 75 s on 16 vCPUs (AMD EPYC).", "pydefect, finite-size charge corrections, 11 runs: 2 to 3 s each on 4 vCPUs, summing to 23 s.", "Its runs, timed or not, include those on the perfect crystal, and the semilocal search for the defect's structures."]}}